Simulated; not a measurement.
{"formula": "SrMg3TiN4", "space_group": "I4_1/a", "property": "point defect", "of": {"defect": "V on Mg's site", "site": ["Mg", "16f", 0.0237, 0.4078, 0.0626]}, "method": {"name": "HSE06 supercell at one k-point, with the atoms held where r²SCAN left them after a search in PBEsol, and corrected for its size", "program": "VASP 6.6.1, with our DFT code for the band gap and the permittivities, and pydefect 0.10.1 for the correction", "known_error": "Twelve levels of V to Ni in five semiconductors, none an oxide or halide, lay 0.2 eV too near the valence band on average and up to 0.75."}, "notes": ["Where V has a partly filled d or f shell, its levels are less sure, since its structures and spins come from semilocal functionals, and a hybrid too can misplace such a shell.", "Only the nearest neighbours are listed, so longer bonds may be left out.", "The remaining notes are on the crystal's structure and ground state.", "The gap in r²SCAN is typically 20 to 30% too narrow, by our tests."], "caution": "Some of these results are doubtful; see the notes after them.", "structure": {"origin_choice": 2, "cell": {"a": 11.845, "c": 13.731}, "sites": [["Sr", "16f", 0.2446, 0.0042, 0.3155], ["Mg", "16f", 0.0158, 0.4021, 0.8177], ["Mg", "16f", 0.023, 0.4083, 0.5596], ["Mg", "16f", 0.0237, 0.4078, 0.0626], ["Ti", "16f", 0.0273, 0.4205, 0.31], ["N", "16f", 0.0631, 0.0862, 0.4276], ["N", "16f", 0.0657, 0.0787, 0.1943], ["N", "16f", 0.0758, 0.0759, 0.6864], ["N", "16f", 0.0848, 0.0837, 0.9422]], "relaxed_in": "r²SCAN", "starting_structure": "a guess, made by putting other elements into another crystal's structure, and relaxing or resizing it with learned potentials"}, "values": {"host_band_gap_eV": 3.59, "stable_charges": [3, 2, 1, 0, -1], "transition_levels": [{"charges": "+3/+2", "above_valence_band_eV": 1.38, "below_conduction_band_eV": 2.21}, {"charges": "+2/+1", "above_valence_band_eV": 1.79, "below_conduction_band_eV": 1.8}, {"charges": "+1/0", "above_valence_band_eV": 2.96, "below_conduction_band_eV": 0.63}, {"charges": "0/-1", "above_valence_band_eV": 3.2, "below_conduction_band_eV": 0.39}]}, "ground_state": {"method": "r²SCAN", "program": "our DFT code", "energy_above_hull_meV_per_atom": 0, "magnetic_order": "none"}, "notes_on_the_results": {"notes": ["Charges from +3 to −3 were calculated, in a supercell of 72 atoms whose images lie 10.8 Å apart. There, at one mean-value k-point, away from Γ, VASP relaxed 39 defect structures with PBEsol, and then, with r²SCAN, the best at each charge that the defect held. A relaxation stops, often at its first step in the second functional, once it is predicted to gain under 4 meV more in the first or 8 meV in the second, and that gain is counted. One that runs out of steps may have up to 50 meV left. The size correction (after Kumagai and Oba) uses a static permittivity of 15 to 22 by axis. Of three sites it is on the one that is lowest at a charge of +3, by 0.37 and 0.47 eV in PBEsol. Its other charges were started only there, and on another site its levels may differ.", "VASP then ran HSE06 on seven of the defect's structures and on the perfect cell, with the atoms held. Those are the states that were stable in r²SCAN or might become so, with any other spin that lay lowest in PBEsol but that neither of the two could hold, and the hybrid hasn't tested any other charge. The valence-band top is the perfect cell's highest level, moved by r²SCAN's step from its k-point to the true top, and the gap of 3.6 eV is HSE06's by our DFT code.", "As the Fermi level rises through the gap, the defect's charge goes from +3 to +2, then +1, then 0, then −1. (+3/+2) lies 1.38 eV above the valence-band top and 2.21 eV below the conduction-band bottom. (+2/+1) lies 1.79 eV above the valence-band top and 1.80 eV below the conduction-band bottom. (+1/0) lies 2.96 eV above the valence-band top and 0.63 eV below the conduction-band bottom. (0/−1) lies 3.20 eV above the valence-band top and 0.39 eV below the conduction-band bottom.", "Counting from the valence-band top, the study from r²SCAN's energies, in the same gap, has (+3/+2) at 1.71 eV; (+2/+1) at 2.02 eV; (+1/0) at 2.95 eV; (0/−1) at 3.15 eV; (−1/−2) at 3.53 eV.", "At a charge of +3, it has 4 N at 1.83 to 1.86 Å, where Mg had 4 N at 2.06 to 2.21 Å. At a charge of +2, with one unpaired electron and 88% of the atoms' spin on one V, it has 4 N at 1.86 to 1.96 Å, where Mg had 4 N at 2.06 to 2.21 Å. At a charge of +1, with two unpaired electrons and 91% of the atoms' spin on one V, it has 4 N at 1.97 to 2.08 Å, where Mg had 4 N at 2.06 to 2.21 Å. At a charge of 0, with three unpaired electrons and 83% of the atoms' spin on one V, it has 4 N at 2.01 to 2.31 Å, where Mg had 4 N at 2.06 to 2.21 Å. At a charge of −1, with four unpaired electrons and 80% of the atoms' spin on one V, it has 4 N at 2.07 to 2.43 Å, where Mg had 4 N at 2.06 to 2.21 Å.", "In r²SCAN another spin lay about as low at a charge of −2. The hybrid may not have been run with that spin, so such a charge may be more stable than it seems here.", "HSE06 often makes so wide a gap too narrow, by a few tenths of an eV or, in the widest, by over 2 eV, so levels may lie further from one edge or both than is given, and one just inside the true gap may be missed."]}, "run_times": {"this_property": ["Our DFT code, r²SCAN single point (72 atoms, 16 k-points): 14 s on 16 vCPUs (Intel Xeon).", "Our DFT code, HSE06 single point with band energies (72 atoms, 2×2×2 k-mesh, bands at 2 k-points): 4.5 min on 32 vCPUs (Intel Xeon).", "Our DFT code, r²SCAN single point with band energies (72 atoms, 3×3×3 k-mesh, bands at 4 k-points): 13 s on 16 vCPUs (AMD EPYC).", "Our DFT code, r²SCAN DFPT Γ-point phonons, permittivity and Born charges with their ground state (72 atoms, 16 k-points, further k-points of its own for the field's response): 10 min on 16 vCPUs (Intel Xeon).", "pydefect, finite-size charge corrections, 49 runs: 2 to 3 s each on 4 vCPUs, summing to 1.8 min.", "Its runs, timed or not, include those on the perfect crystal, and the semilocal search for the defect's structures."]}}